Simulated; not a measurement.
{"fragment": "AlO", "formula": "AlO", "covered_by": "O*, 22 in the cell, or 20.5 a nm²", "face": "RuAl(100)", "about": "Part of a network of reactions for the thermal atomic layer deposition of RuAl on itself. The slab was cut from the crystal at rev-vdW-DF2's lattice (a = 2.993 Å), and is 8.8 Å thick, with its lowest 57% of atoms held and Al outermost. In rev-vdW-DF2 it had the lowest surface energy of 8 endings of 5 low-index faces that aren't polar, each in its smallest cell, at chemical potentials midway between those of the film's equilibria with its two neighbouring solids. In rev-vdW-DF2's tests of this slab with Cl, CO and an adatom, a finer k-mesh than the energies' moved an energy of adsorption by up to 0.02 eV (0.9%), a wider cell (where the site was the same) by 0.02 eV (0.9%), and more held layers by 0.02 eV (1.2%), where the percentages are of those energies' mean size.", "method": "Plane-wave PAW DFT in our DFT code. rev-vdW-DF2 made the structures and vibrations, from starts that learned potentials proposed, and r²SCAN+rVV10, optB88-vdW and RPBE are single points on those structures. optB88-vdW is close kin to rev-vdW-DF2, so their agreement shows little. RPBE has no dispersion, so it binds large fragments too weakly, to the slab and to each other. A star marks what is adsorbed. Energies are electronic, with no zero-point energy unless they say so. PET-MAD ran with D3 dispersion. The layer's copies are spectators, and whatever the equation names is added to them. Every structure has that same count, which stay whole on the slab but are arranged anew, and its energy is taken against the layer alone, as its own search arranged it, which needn't be the lowest way. What is added can squeeze the spectators into the rest of a small cell, which can cost more than on a wide face at this coverage. Only a metal atom that is added, bare or in a complex, may bond to spectators, and not if one of its ligands is their like. Any other bond to one counts as another species, and so as another step. Whether such a layer would form, or last at a process's temperature, isn't tested here.", "the_layer_alone_in_rev-vdW-DF2": {"copies_by_their_bonds": {"O to 2 Al and 2 Ru": 10, "O to 2 Al": 8, "O to 3 Al": 3, "O to 3 Al and 1 Ru": 1}, "copies_under_a_slab_atom": 10, "it_rebuilds_the_face": "It moves atoms of the slab by up to about 1.5 Å."}, "known_errors": ["Against 9 binding energies of H, O and small molecules on Ru, Rh and Ir, derived from measurements, the mean absolute error was 0.33 eV (29% of the mean size) in rev-vdW-DF2, 0.49 (43%) in r²SCAN+rVV10, 0.33 (29%) in optB88-vdW and 0.29 (25%) in RPBE. In rev-vdW-DF2, all of them were too strong. RPBE's error is mostly that of NH₃ and two alkanes, which it binds too weakly or not at all. In rev-vdW-DF2, 7 differences between them of over 0.2 eV (0.61 on average) were 25% off, and 100% had the right sign. So rev-vdW-DF2 missed our pass mark (0.2 eV and 25%, with differences under 50% off and 85% right in sign). Trends between faces are barely tested. No measured case had a halogen, a precursor or a large ligand, or was on Mo or a compound.", "In all 26 whole reactions that were checked against tabulated enthalpies (of metal halides, carbonyls and RuO₄), all four methods put the way from the gaseous precursor to the film too far uphill, by a mean 1.6 to 1.9 eV a molecule (47% to 57% of the mean size). Their spread doesn't show this error, and how it's shared among the steps is unknown.", "That check is of clean faces. Among spectators only two values were checked, water's binding among O on Ru and CO's barrier to burning among O on Rh (with 0.44 of a layer, against the measured 0.5), and the mean absolute error was 0.18 eV (20% of the mean size) in rev-vdW-DF2, 0.33 (37%) in r²SCAN+rVV10, 0.18 (21%) in optB88-vdW and 0.27 (30%) in RPBE. These are too few for a pass.", "A lower arrangement may exist. A fragment that is no step's reactant has seldom had such a start.", "Of 161 random states and tops on covered faces, a search twice as long from another seed found one lower by over 0.1 eV for 29 (18%), by 1.12 eV at most, and only a higher one for 25. It found one for 1 of the 2 that had none.", "In 14 random cases with no spin in the narrower cells, VASP's r²SCAN+rVV10 gave the saddles' heights over their two ends within 0.008 eV of this program's on average (1.0% of their mean size), and 0.04 eV at worst."], "outcome": "The learned potential PET-MAD found no minimum in which it and the layer both stay whole, with no bond between them that would count here as another species. So DFT didn't run it, which doesn't show that it can't bind.", "its_starts": "it bonded to a spectator (21 starts); one of the slab's atoms left its site (19 starts); two spectators came within bonding distance (16 starts)", "run_times": ["a search for a fragment's layers with the learned potential PET-MAD (109 atoms): 3,048 s on 16 vCPUs (AMD EPYC).", "anneals by molecular dynamics, and relaxations with a learned potential, and not DFT (106 atoms): 99 s on one shared H100.", "relaxations with a learned potential, and not DFT (106 atoms): 2 s on one shared H100.", "rev-vdW-DF2 relaxation of a slab in our DFT code, 4 runs (106 atoms): 50 to 205 s each on 16 vCPUs (AMD EPYC).", "rev-vdW-DF2 single point on a slab in our DFT code, with a search for lower electronic states (106 atoms): 265 s on 16 vCPUs (AMD EPYC).", "a search for a fragment's poses with the learned potential PET-MAD (86 atoms): 211 s on 16 vCPUs (AMD EPYC).", "a search for a fragment's poses among spectators with the learned potential PET-MAD (108 atoms): 374 s on 16 vCPUs (AMD EPYC)."]}